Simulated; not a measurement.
{"formula": "HfTa3Cr8", "space_group": "P3m1", "property": "electric field gradients and quadrupole couplings", "method": {"name": "r²SCAN", "program": "dft", "known_error": "In our tests on 74 crystals, 83 quadrupole couplings of various elements lay typically 10% from the measured ones, and within 25% four times in five, though small ones can be far off."}, "notes": ["The gradients are for atoms at rest. Vzz is the tensor's principal value of largest size. A coupling is the size of eQVzz/h, for the isotope's tabulated quadrupole moment Q (Stone, IAEA, INDC(NDS)-0833, 2021). A site's number counts its element's sites in the structure's order.", "Spin–orbit coupling is left out, which can move the gradients at and beside Hf and Ta. In our tests it moved some heavy elements' by next to nothing, and Bi's in Bi₂Se₃ by over half.", "The remaining notes are on the crystal's structure and ground state.", "r²SCAN puts the magnetic metals Cr, Fe and Co too low in energy beside many of their compounds, so one that has been made can seem unstable, most of all where that element is among its competing phases."], "caution": "Some of these results are doubtful; see the notes after them.", "values": {"sites": {"Hf": {"Vzz_1e21_V_per_m2": 2.51, "asymmetry": 0.0, "isotope": "177Hf", "quadrupole_coupling_size_MHz": 205, "highest_NQR_line_MHz": 43.9}, "Ta1": {"Vzz_1e21_V_per_m2": 3.39, "asymmetry": 0.0, "isotope": "181Ta", "quadrupole_coupling_size_MHz": 260, "highest_NQR_line_MHz": 55.7}, "Ta2": {"Vzz_1e21_V_per_m2": 1.55, "asymmetry": 0.0, "isotope": "181Ta", "quadrupole_coupling_size_MHz": 119, "highest_NQR_line_MHz": 25.5}, "Ta3": {"Vzz_1e21_V_per_m2": 0.58, "asymmetry": 0.0, "isotope": "181Ta", "quadrupole_coupling_size_MHz": 44.6, "highest_NQR_line_MHz": 9.56}, "Cr1": {"Vzz_1e21_V_per_m2": -3.91, "asymmetry": 0.0, "Vzz_axis": "along c", "isotope": "53Cr", "quadrupole_coupling_size_MHz": 14.2, "highest_NQR_line_MHz": 7.1}, "Cr2": {"Vzz_1e21_V_per_m2": -3.72, "asymmetry": 0.0, "Vzz_axis": "along c", "isotope": "53Cr", "quadrupole_coupling_size_MHz": 13.5, "highest_NQR_line_MHz": 6.75}, "Cr3": {"Vzz_1e21_V_per_m2": 1.59, "asymmetry": 0.31, "Vzz_axis": "at right angles to c", "isotope": "53Cr", "quadrupole_coupling_size_MHz": 5.76, "highest_NQR_line_MHz": 2.93}, "Cr4": {"Vzz_1e21_V_per_m2": 1.43, "asymmetry": 0.63, "Vzz_axis": "at right angles to c", "isotope": "53Cr", "quadrupole_coupling_size_MHz": 5.2, "highest_NQR_line_MHz": 2.77}}}, "structure": {"cell": {"a": 4.896, "c": 8.038}, "sites": [["Hf", "1a", 0, 0, 0], ["Ta", "1a", 0, 0, 0.3807], ["Ta", "1b", "1/3", "2/3", 0.4993], ["Ta", "1b", "1/3", "2/3", 0.8763], ["Cr", "1c", "2/3", "1/3", 0.4398], ["Cr", "1c", "2/3", "1/3", 0.9378], ["Cr", "3d", 0.4973, 0.5027, 0.1915], ["Cr", "3d", 0.836, 0.164, 0.6866]], "relaxed_in": "r²SCAN", "starting_structure": "a calculated one from the Alexandria database"}, "ground_state": {"method": "r²SCAN", "program": "dft", "energy_above_hull_meV_per_atom": 78, "magnetic_order": "none"}, "notes_on_the_results": {"notes": ["By Löwdin's projections, Cr1's d orbitals hold 5.24 electrons, and dxy + dx²−y² − (dxz + dyz)/2 − dz² is −0.10, with z along the axis of Vzz; Cr2's d orbitals hold 5.23 electrons, and dxy + dx²−y² − (dxz + dyz)/2 − dz² is −0.05, with z along the axis of Vzz; Cr3's d orbitals hold 5.23 electrons, and dxy + dx²−y² − (dxz + dyz)/2 − dz² is +0.02, with z along the axis of Vzz. These counts move charge from anions to cations, so they compare only between sites with like neighbours, and to about 0.03 electron. A positive imbalance makes Vzz more positive, but uneven p orbitals, which aren't counted, often outweigh it.", "At Hf, Ta1, Ta2 and Ta3, a coarser mesh of k-points may change the gradient by up to a quarter, or by 0.04 × 10²¹ V/m² where it is small."]}, "run_times": {"this_property": ["r²SCAN single point with electric field gradients (12 atoms, 1,352 k-points): 24 s on 16 vCPUs (AMD EPYC).", "r²SCAN single point with electric field gradients (12 atoms, 600 k-points): 48 s on 4 vCPUs (AMD EPYC).", "r²SCAN single point (12 atoms, 600 k-points): 62 s on 4 vCPUs (AMD EPYC).", "Together these used 14 vCPU-minutes."]}}